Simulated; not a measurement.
{"formula": "NaLuRuH6", "space_group": "F-43m", "property": "band gap", "method": {"name": "HSE06, without phonons or spin–orbit coupling, but for the values that name the coupling", "program": "dft", "known_error": "In our tests on 13 compounds of Ru, Rh or Os without moments, to which it gave under 2.3 eV, HSE06's gap was always wider than the measured one, by 0.35 eV on average."}, "notes": ["If this gap lies between the filled and the empty d levels of Ru, excitations within that shell can absorb light far below it."], "structure": {"cell": {"a": 6.884}, "sites": [["Na", "4a", 0, 0, 0], ["Lu", "4b", 0.5, 0.5, 0.5], ["Ru", "4c", 0.25, 0.25, 0.25], ["H", "24g", 0.0042, 0.25, 0.25]], "relaxed_in": "r²SCAN", "starting_structure": "a calculated one, made by putting other elements into a structure from the Materials Project or the Crystallography Open Database and relaxing it with the learned potential PET-OMat"}, "values": {"band_gap_eV": 4.05, "gap_type": "indirect", "valence_top_at": "W", "conduction_bottom_at": "X", "least_direct_gap_eV": 4.09, "least_direct_gap_at": "X", "band_gap_with_spin_orbit_eV": 4.0}, "ground_state": {"method": "r²SCAN", "program": "dft", "energy_above_hull_meV_per_atom": 0, "band_gap_eV": 3.01, "magnetic_order": "none"}, "notes_on_the_results": {"notes": ["The gap with spin–orbit coupling is HSE06's, less the 0.05 eV that the coupling takes from the gap in r²SCAN on this structure."]}, "run_times": {"this_property": ["HSE06 single point (9 atoms, 4×4×4 k-mesh): 6 s on 16 vCPUs (AMD EPYC).", "r²SCAN+SOC single point with band energies (9 atoms, 5×5×5 k-mesh, with a search for the band edges over many further k-points): 8 s on 16 vCPUs (AMD EPYC).", "Together these used 3.7 vCPU-minutes.", "Of these, the runs added for a study of the band edges with spin–orbit coupling (methods run: r²SCAN+SOC) used 2.1 vCPU-minutes.", "A calculation may also rest on runs that weren't added for it."]}}